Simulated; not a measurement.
{"formula": "BaSr2GaO4F", "space_group": "I4/mcm", "property": "vacancy", "of": {"defect": "Sr vacancy", "charge": 0}, "method": {"name": "r²SCAN supercell, relaxed in a fixed cell", "program": "dft", "known_error": "In 25 pure metals the vacancy's energy was 0.3 eV from the measured one on average and up to 1.1 eV off, and five vacancies other than O's in compounds with a gap were 0.2 to 1.1 eV too low; no alloy or metallic compound was checked, and of magnetic compounds only two oxides, whose O vacancies were 0.3 and 0.9 eV too high."}, "notes": ["Those differ slightly, which adds to the error of any difference between the runs, and can by itself fail a check.", "It is in a supercell of 90 atoms that repeats every 11.4 Å.", "In the compound the chemical potential of Sr is at most its element's, and wherever it is lower, the vacancy costs less by as much.", "Only the neutral defect was calculated, though in a crystal with a gap a charged one may cost less.", "The remaining notes are on the crystal's structure and ground state.", "The gap in r²SCAN is typically 20 to 30% too narrow, by our tests."], "caution": "Some of these results are doubtful; see the notes after them.", "structure": {"cell": {"a": 6.904, "c": 11.427}, "sites": [["Ba", "4a", 0, 0, 0.25], ["Sr", "8h", 0.1676, 0.6676, 0], ["Ga", "4b", 0, 0.5, 0.25], ["O", "16l", 0.1432, 0.6432, 0.3577], ["F", "4c", 0, 0, 0]], "relaxed_in": "r²SCAN", "starting_structure": "a calculated one from the Materials Cloud three-dimensional crystals database, as copied in the data set Massive Atomic Diversity"}, "values": {"formation_energy_with_its_atom_put_in_its_element_eV": 8.62, "the_same_with_no_atom_moved_eV": 9.75, "element_as": "fcc Sr (space group Fm-3m, ferromagnetic in r²SCAN, unlike the real metal; the moments lower that metal by about 8 meV per Sr atom)", "change_of_net_moment_muB": 2.0}, "ground_state": {"method": "r²SCAN", "program": "dft", "energy_above_hull_meV_per_atom": 0, "magnetic_order": "none"}, "notes_on_the_results": {"notes": ["Relaxing moves the nearest atoms: 6 O by 0.18 Å outwards on average; 2 F by 0.12 Å outwards.", "The crystal's gap in r²SCAN is 4.78 eV, and the vacancy leaves 2.0 empty states in it, about 0.4 eV above the valence band.", "Many real oxides, nitrides and halides trap a hole on one or two anions beside a cation's vacancy, and a functional without exact exchange tends to spread it. So such a vacancy's empty levels may lie much deeper in the gap, and nothing here shows that it is a shallow acceptor.", "A learned potential (PET-OMat) gave DFT its first guess, and found no other low minimum by pushing the atoms around this vacancy. Four further starting structures for DFT had a new bond between two of the vacancy's anions. Those gave no clearly lower form. Also relaxed: the same site from a starting structure with bonded anions, 1.06 eV higher (its largest move is O's 0.67 Å and its shortest new contact is O–O at 1.57 Å); the same site from a starting structure with bonded anions, 1.69 eV higher (its largest move is O's 0.89 Å, its shortest new contact is O–O at 1.53 Å and its highest filled level lies about 0.9 eV above the valence band)."]}, "run_times": {"this_property": ["The learned potential PET-OMat, relaxations of a supercell with a vacancy (89 atoms, 1 defect position): 47 s on 16 vCPUs (Intel Xeon).", "r²SCAN relaxation in a fixed cell, 9 runs (4 k-points): from 46 s (90 atoms, 5 steps) to 3.0 min (89 atoms, spin-polarised, 13 steps) on 16 vCPUs (AMD EPYC), summing to 14 min.", "r²SCAN single point, 13 runs (89 atoms, spin-polarised): from 34 s (4 k-points) to 2.5 min (3×3×3 k-mesh) on 16 vCPUs, summing to 13 min.", "r²SCAN single point, 2 runs (18 atoms): 7 s (20 k-points) and 13 s (135 k-points) on 4 vCPUs (AMD EPYC).", "r²SCAN single point, 6 runs (89 atoms, 4 k-points, spin-polarised): 1.8 to 2.3 min each on 16 vCPUs (AMD EPYC), summing to 12 min.", "Together these used 11 vCPU-hours.", "Its runs, timed or not, include those on the perfect crystal, but not any shared ones behind its element's energy."]}}